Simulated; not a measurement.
{"formula": "Cs2PaU2S6", "space_group": "C2/m", "property": "electric field gradients and quadrupole couplings", "method": {"name": "r²SCAN+rVV10", "program": "dft", "known_error": "In our tests on 74 crystals, none a known magnet or with a U, 83 quadrupole couplings lay typically 10% from the measured ones, but small ones can be far off, and in four salts with nearly degenerate d orbitals Fe's Mössbauer splittings were mostly 1.6 to 3 times too large."}, "notes": ["The gradients are for atoms at rest. Vzz is the tensor's principal value of largest size. A coupling is the size of eQVzz/h, for the isotope's tabulated quadrupole moment Q (Stone, IAEA, INDC(NDS)-0833, 2021). A site's number counts its element's sites in the structure's order.", "Spin–orbit coupling is left out, which can move the gradients at and beside Pa and U. In our tests it moved some heavy elements' by next to nothing, and Bi's in Bi₂Se₃ by over half.", "The gradients are those of the magnetic state, whose order, uneven filling of the orbitals or slight distortion can give a site a gradient or an asymmetry that the structure's symmetry forbids. Where it makes a site's atoms differ, the largest is given. An NQR line leaves out the hyperfine field of that order, which would split it.", "The remaining notes are on the crystal's structure and ground state.", "Few compounds of Pa have been made, so a missing competing phase is likelier than usual.", "A partly filled 5f shell has several states in r²SCAN, and a calculation can end in one that is up to 0.1 eV per atom above the lowest, with another gap and another ranking of the magnetic orders.", "The ground state's moments on protactinium and uranium are the spins alone, without the orbital moments that spin–orbit coupling brings. The real moments on protactinium and uranium, and their order, may be quite different, or they may vanish.", "r²SCAN puts the filled 5f levels of protactinium and uranium too high and the empty ones too low, so the real gap may be much wider than r²SCAN's.", "The ground state's two gaps alone don't show whether spin–orbit coupling has inverted the bands.", "With spin–orbit coupling a gap in r²SCAN+rVV10 is usually too narrow, unless the bands are inverted, so it needn't be nearer the real one than the gap without.", "r²SCAN+rVV10 can choose the wrong magnetic order, or give one to a crystal that really has none."], "caution": "The crystal's structure or ground state is in some doubt; see the notes after the results.", "structure": {"cell": {"a": 7.07, "b": 12.209, "c": 8.559, "beta": 105.98}, "sites": [["Cs", "4g", 0, 0.1681, 0], ["Pa", "2c", 0, 0, 0.5], ["U", "4h", 0, 0.3343, 0.5], ["S", "4i", 0.2641, 0, 0.3166], ["S", "8j", 0.224, 0.164, 0.6824]], "relaxed_in": "r²SCAN+rVV10", "starting_structure": "a calculated one from the Alexandria database"}, "values": {"sites": {"Cs": {"Vzz_1e21_V_per_m2": -12.4, "asymmetry": 0.05, "isotope": "133Cs", "quadrupole_coupling_size_MHz": 1.03, "highest_NQR_line_MHz": 0.22}, "Pa": {"Vzz_1e21_V_per_m2": null}, "U": {"Vzz_1e21_V_per_m2": null}, "S1": {"Vzz_1e21_V_per_m2": -0.77, "asymmetry": 0.2, "Vzz_axis": "towards a neighbouring Pa", "isotope": "33S", "quadrupole_coupling_size_MHz": 1.29, "highest_NQR_line_MHz": 0.651}, "S2": {"Vzz_1e21_V_per_m2": -0.55, "asymmetry": 0.31, "Vzz_axis": "at 12° to its shortest bond (to Pa)", "isotope": "33S", "quadrupole_coupling_size_MHz": 0.926, "highest_NQR_line_MHz": 0.47}}}, "ground_state": {"method": "r²SCAN+rVV10", "program": "dft", "energy_above_hull_meV_per_atom": 22, "magnetic_order": "ferromagnetic", "kind_of_order_is_decided_in_this_method": false}, "notes_on_the_results": {"notes": ["In 10²¹ V/m², Vzz comes out as +12.0 (asymmetry 0.13) at Pa and +16.3 (asymmetry 0.03) at U. That isn't given as a value, since the f shell may be partly filled, and this calculation can't be relied on for which of its orbitals are filled.", "By Löwdin's projections, S1's p orbital along the axis of Vzz holds 1.55 electrons, and the two across it 1.53 each on average; S2's p orbital along the axis of Vzz holds 1.53 electrons, and the two across it 1.54 each on average. These counts move charge from anions to cations, so they compare only between sites with like neighbours, and to about 0.03 electron. In our tests an imbalance of under 0.2 electron followed the gradient poorly.", "The remaining notes are on the crystal's structure and ground state.", "The magnetic order is undecided, since the lowest states are too close to rank with confidence.", "The gap depends on the order: in r²SCAN+rVV10 and on the same k-points, another state, with opposed spins and no net moment, has a gap that is 0.09 eV wider."]}, "run_times": {"this_property": ["r²SCAN+rVV10 single point with electric field gradients (11 atoms, 108 k-points, spin-polarised): 89 s on 16 vCPUs (Intel Xeon).", "r²SCAN+rVV10 single point (11 atoms, 108 k-points, spin-polarised): 2.0 min on 16 vCPUs (Intel Xeon).", "Together these used 56 vCPU-minutes."]}}